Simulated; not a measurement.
{"formula": "SrCuSn3", "space_group": "I4mm", "property": "Bader charges", "method": {"name": "r²SCAN, with Bader's analysis of the density", "program": "our DFT code", "known_error": "In our tests on over 100 crystals, our DFT code's and VASP's mean charges of an element differed by 0.01 e in the median, and by about 0.3 e at most, in perchlorates, where our DFT code's match a calculation with all the electrons."}, "notes": ["Sites are numbered by element in the order of the structure's list, and are given only where an element's atoms differ by 0.05 e or more.", "A Bader charge is not an oxidation state: in a salt it's usually smaller, and in an alloy it also counts how the atoms share the space.", "Our own script averages the atoms' charges, and gives any maximum of the density on a bond between two like atoms of a non-metal or metalloid to those atoms.", "Electrons between the atoms, as in an electride, count as an atom's unless the density has a maximum there.", "The values leave out spin–orbit coupling.", "The remaining notes are on the crystal's structure and ground state.", "r²SCAN puts grey tin, the reference for Sn, about 0.1 eV per atom too far below white tin, the metal (against the real difference in Mehl et al., arXiv:2010.07168). So a metal's formation energy can be about 0.1 eV too high for each Sn atom, as our fit to measured intermetallics also finds, with a wide scatter. That changes its energy above the hull only where elemental Sn is a competing phase."], "values": {"mean_charges_e": {"Sr": 1.42, "Cu": -0.38, "Sn": -0.35}, "charges_of_unlike_sites_e": {"Sn1": -0.48, "Sn2": -0.28}, "mean_basin_volumes_Å3": {"Sr": 21.0, "Cu": 18.5, "Sn": 30.0}}, "structure": {"cell": {"a": 4.873, "c": 10.909}, "sites": [["Sr", "2a", 0, 0, 0], ["Cu", "2a", 0, 0, 0.3496], ["Sn", "2a", 0, 0, 0.5852], ["Sn", "4b", 0, 0.5, 0.25]], "relaxed_in": "r²SCAN", "starting_structure": "a calculated one from the Open Quantum Materials Database"}, "ground_state": {"method": "r²SCAN", "program": "our DFT code", "energy_above_hull_meV_per_atom": 36, "magnetic_order": "none"}, "notes_on_the_results": {"notes": ["The remaining notes are on the crystal's structure and ground state.", "Another structure of this formula, one from Alexandria in space group Cmcm, lies 27 meV per atom below the crystal."]}, "run_times": {"this_property": ["Our DFT code, r²SCAN single point with Bader charges (5 atoms, 800 k-points): 24 s on 4 vCPUs (AMD EPYC)."]}}